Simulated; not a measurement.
{"formula": "Rb3KMn2Cl8", "space_group": "P-3m1", "property": "orbital make-up of the electronic states", "method": {"name": "r²SCAN+U+rVV10 (U = 1.7 eV on Mn), with Löwdin's projections of the states", "program": "our DFT code", "known_error": "In our tests on eleven compounds of Cr to Ni, VASP's U, which acts on other orbitals than our DFT code's, gave the d states 1 to 9 points more of the valence edge, in one made the lowest empty state another band's, and moved the d states' centre up by up to 0.4 eV and the anion's p down by up to 0.6 in the five where those were compared, while another choice of orbitals often changes a share by 10 to 60% of itself."}, "notes": ["Our DFT code projects the states on free atoms' orbitals, made orthogonal by Löwdin's method, and our own script averages over energy, so counts and shares are approximate.", "A shell's centre is the mean energy of the middle 80% of its filled states, over all its element's atoms, and its marks are the means around their 10% and 90% points. Its count includes its share of the bonds, so a formally empty shell has one too.", "Energies are from the valence-band top, and states are counted down to −12 eV, or −17 for Rb 4p, K 3p and Cl 3p. A shell may have gaps between its marks, so its centre is a mean and needn't be a level. Weight in a distant band can pull a mark far out, and the centre too.", "The U lowers the filled states of the shell that it acts on and raises the empty ones, so these figures depend on its size.", "The shares of the highest filled and the lowest empty state are means over any states that are degenerate with them. Those within 0.3 eV can differ, since a flatter band nearby can outweigh that state.", "These states are calculated without spin–orbit coupling, which would split Rb 4p.", "The remaining notes are on the crystal's structure and ground state.", "In our tests on five chlorides and bromides, the gap in r²SCAN with a U was up to 1.5 eV too narrow.", "r²SCAN+U+rVV10 can choose the wrong magnetic order, or give one to a crystal that really has none."], "caution": "Some of these results are doubtful; see the notes after them.", "values": {"filled_shells": {"Rb 4p": {"electrons_per_atom": 6.0, "centre_eV": -9.51, "lower_mark_eV": -9.6, "upper_mark_eV": -9.4}, "K 3p": {"electrons_per_atom": 6.0, "centre_eV": -11.64, "lower_mark_eV": -11.9, "upper_mark_eV": -11.6}, "Mn 3d": {"electrons_per_atom": 5.2, "centre_eV": -2.25, "lower_mark_eV": -3.5, "upper_mark_eV": -0.2}, "Cl 3p": {"electrons_per_atom": 5.7, "centre_eV": -1.75, "lower_mark_eV": -3.2, "upper_mark_eV": -0.6}}, "shares_within_0.3_eV_of_the_valence_band_top_percent": {"Cl 3p": 63, "Mn 3d": 35, "the rest": 2}, "shares_within_0.3_eV_of_the_conduction_band_bottom_percent": {"Mn 3d": 17, "Cl 3p": 3, "the rest": 80}, "shares_of_the_highest_filled_state_percent": {"Cl 3p": 66, "Mn 3d": 33, "the rest": 1}, "shares_of_the_lowest_empty_state_percent": {"Mn 3d": 8, "Cl 3p": 1, "the rest": 91}}, "structure": {"cell": {"a": 7.461, "c": 9.326}, "sites": [["Rb", "1a", 0, 0, 0], ["Rb", "2d", "1/3", "2/3", 0.3975], ["K", "1b", 0, 0, 0.5], ["Mn", "2d", "1/3", "2/3", 0.8199], ["Cl", "2d", "1/3", "2/3", 0.0663], ["Cl", "6i", 0.1704, 0.8296, 0.7037]], "relaxed_in": "r²SCAN+U+rVV10 (U = 1.7 eV on Mn)", "starting_structure": "a calculated one from the Alexandria database"}, "ground_state": {"method": "r²SCAN+U+rVV10", "program": "our DFT code", "energy_above_hull_meV_per_atom": 90, "magnetic_order": "antiferromagnetic", "kind_of_order_is_decided_in_this_method": false}, "notes_on_the_results": {"notes": ["The highest energy at which Rb 4p holds most of the states is −9.33 eV, and the next band begins 5.65 eV above that. The highest energy at which K 3p holds most of the states is −11.53 eV, and the next band begins 1.90 eV above that.", "The rest of the states lies in shells that aren't named, such as most elements' outer s, or in no orbital, as between the atoms. At the conduction-band bottom it is so large that the named shells are a poor description. Most metals' empty p shells aren't projected on, so their neighbours' counts and shares take in part of that weight.", "The remaining notes are on the crystal's structure and ground state.", "The magnetic order is undecided, since the lowest states are too close to rank with confidence.", "The gap depends on the order: in r²SCAN+U+rVV10 and on the same k-points, another state, with a net moment of 10.0 μB per formula unit, has a gap that is 0.08 eV narrower."]}, "run_times": {"this_property": ["Our DFT code, r²SCAN+U+rVV10 single point with density of states (14 atoms, 48 k-points, 486-point k-mesh for the density of states, spin-polarised): 1.7 min on 16 vCPUs (Intel Xeon)."]}}